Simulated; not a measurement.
{"material": "amorphous Ba₂Ta₂O₇ on GaN", "family": "amorphous insulators on GaN and silicon carbide", "design": {"channel": "GaN", "host": "Ba", "guest": "Ta", "share": 0.5, "nitrogen": 0}, "what": "one periodic stack of amorphous Ba₂Ta₂O₇ and GaN(0001), with two interfaces", "formula": "Ba18Ga120Ta18H18N120O72", "method": "Quenched from the melt with the learned potential PET-MAD, and partly relaxed in r²SCAN with the channel's inner planes held. The barriers use this stack's line-up, HSE06 edges for the channel, and dielectric-dependent PBE0 edges for the vibrating glass. The channel is two mirrored halves, whose backs are capped with hydrogen and face each other across a gap.", "check_against_measurements": {"summary": "Barriers for holes were compared with 18 photoemission values from three groups, mostly of simple oxides on GaN. A change of insulator within one group's values was 0.63 eV off, against 1.03 eV for predicting no change, but among the metal oxides alone it was hardly better than predicting no change. Barriers for electrons failed the same check (1.6 eV off, no better than no change), and oxynitrides, the interface's own dipole and the other properties are unchecked.", "properties": {"barrier for holes": {"bar": "missed, with an error in a change of 0.63 eV, where 0.5 was allowed and predicting no change gives 1.03", "least_change_taken_as_resolved": "0.65 eV"}}, "failed": {"barrier for electrons": "an error in a change of 1.63 eV, against a bar of 0.50 and 1.60 for predicting no change"}}, "known_limit": "Against 12 measured cases on GaN and SiC, ten of this method's conduction edges were within about 0.8 eV, as often high as low. MgO's was about 3 eV too low, and that of an oxide of Al and Ti 1.5 eV too high. So a change in the barrier for electrons between insulators was no better than predicting none.", "caveats": ["By our own rule, a cell is partly crystallised if its cations' strongest Bragg peak is over half a perfect crystal's. Glassy ones have 0.15 to 0.4 of it, and some lie between.", "The hybrid's gaps of these glasses can miss those of real films by about 2 eV either way. Silica's is 9.9 eV against a measured 8.9 (Afanas'ev and Stesmans, 2000), and MgO's barriers on GaN are 2.3 eV for holes and 0.1 for electrons, against a measured 1.2 and 2.8 (Supardan and colleagues, 2019)."], "against_photoemission": "This very pair wasn't compared. In the check's Ta₂O₅ on GaN, the insulator's conduction edge over the channel's valence edge is 0.78 eV above one group's measured value, and the barrier for holes is 0.44 eV above one group's measured value. This design may miss by another amount.", "quench_ps": 13.8, "partly_crystallised": false, "strongest_bragg_peak_of_the_cations": 0.207, "barriers_ev": {"electrons": 2.193, "holes": 0.872}, "r2scan_gap_at_one_k_point_ev": 2.329, "largest_force_left_ev_angstrom": 0.201, "structure_from_learned_potential": {"lattice_angstrom": [[9.567, 5.524, 0.0], [-9.567, 5.524, 0.0], [0.0, 0.0, 49.359]], "sites_fractional": [["Ga", 0.9868, 0.4865, 0.5661], ["Ga", 0.1646, 0.8301, 0.5673], ["Ga", 0.0008, 0.0004, 0.5695], ["Ga", 0.1726, 0.3289, 0.5688], ["Ga", 0.3211, 0.654, 0.5712], ["Ga", 0.3307, 0.1614, 0.5695], ["Ga", 0.5086, 0.4971, 0.57], ["Ga", 0.6618, 0.8343, 0.5691], ["Ga", 0.4994, 0.0005, 0.5703], ["Ga", 0.6839, 0.333, 0.5656], ["Ga", 0.835, 0.6721, 0.5663], ["Ga", 0.8355, 0.1845, 0.568], ["N", 0.1578, 0.6582, 0.5557], ["N", 0.3326, 0.9973, 0.5559], ["N", 0.1671, 0.1625, 0.555], ["N", 0.3398, 0.4959, 0.5571], ["N", 0.4913, 0.8273, 0.5572], ["N", 0.5069, 0.3285, 0.5573], ["N", 0.6661, 0.6698, 0.5554], ["N", 0.8323, 0.0068, 0.5587], ["N", 0.6637, 0.1605, 0.5536], ["N", 0.8335, 0.507, 0.5534], ["N", 0.0005, 0.8372, 0.5545], ["N", 0.0103, 0.3336, 0.5543], ["Ga", 0.1663, 0.6658, 0.516], ["Ga", 0.3338, 0.0002, 0.5163], ["Ga", 0.1667, 0.166, 0.5159], ["Ga", 0.3343, 0.4998, 0.5168], ["Ga", 0.4982, 0.8324, 0.517], ["Ga", 0.5002, 0.3325, 0.5165], ["Ga", 0.6658, 0.6668, 0.5159], ["Ga", 0.8334, 0.0009, 0.5169], ["Ga", 0.6656, 0.1647, 0.5148], ["Ga", 0.8336, 0.5014, 0.5144], ["Ga", 0.0006, 0.8345, 0.5155], ["Ga", 0.0019, 0.333, 0.5151], ["N", 0.0, 0.5, 0.5029], ["N", 0.1667, 0.8333, 0.5029], ["N", 0.0, 0.0, 0.5029], ["N", 0.1667, 0.3333, 0.5029], ["N", 0.3333, 0.6667, 0.5029], ["N", 0.3333, 0.1667, 0.5029], ["N", 0.5, 0.5, 0.5029], ["N", 0.6667, 0.8333, 0.5029], ["N", 0.5, 0.0, 0.5029], ["N", 0.6667, 0.3333, 0.5029], ["N", 0.8333, 0.6667, 0.5029], ["N", 0.8333, 0.1667, 0.5029], ["Ga", 0.0, 0.5, 0.4632], ["Ga", 0.1667, 0.8333, 0.4632], ["Ga", 0.0, 0.0, 0.4632], ["Ga", 0.1667, 0.3333, 0.4632], ["Ga", 0.3333, 0.6667, 0.4632], ["Ga", 0.3333, 0.1667, 0.4632], ["Ga", 0.5, 0.5, 0.4632], ["Ga", 0.6667, 0.8333, 0.4632], ["Ga", 0.5, 0.0, 0.4632], ["Ga", 0.6667, 0.3333, 0.4632], ["Ga", 0.8333, 0.6667, 0.4632], ["Ga", 0.8333, 0.1667, 0.4632], ["N", 0.1667, 0.6667, 0.4502], ["N", 0.3333, 1.0, 0.4502], ["N", 0.1667, 0.1667, 0.4502], ["N", 0.3333, 0.5, 0.4502], ["N", 0.5, 0.8333, 0.4502], ["N", 0.5, 0.3333, 0.4502], ["N", 0.6667, 0.6667, 0.4502], ["N", 0.8333, 1.0, 0.4502], ["N", 0.6667, 0.1667, 0.4502], ["N", 0.8333, 0.5, 0.4502], ["N", 0.0, 0.8333, 0.4502], ["N", 1.0, 0.3333, 0.4502], ["Ga", 0.1667, 0.6667, 0.4106], ["Ga", 0.3333, 1.0, 0.4106], ["Ga", 0.1667, 0.1667, 0.4106], ["Ga", 0.3333, 0.5, 0.4106], ["Ga", 0.5, 0.8333, 0.4106], ["Ga", 0.5, 0.3333, 0.4106], ["Ga", 0.6667, 0.6667, 0.4106], ["Ga", 0.8333, 1.0, 0.4106], ["Ga", 0.6667, 0.1667, 0.4106], ["Ga", 0.8333, 0.5, 0.4106], ["Ga", 0.0, 0.8333, 0.4106], ["Ga", 1.0, 0.3333, 0.4106], ["N", 0.0, 0.5, 0.3976], ["N", 0.1667, 0.8333, 0.3976], ["N", 0.0, 0.0, 0.3976], ["N", 0.1667, 0.3333, 0.3976], ["N", 0.3333, 0.6667, 0.3976], ["N", 0.3333, 0.1667, 0.3976], ["N", 0.5, 0.5, 0.3976], ["N", 0.6667, 0.8333, 0.3976], ["N", 0.5, 0.0, 0.3976], ["N", 0.6667, 0.3333, 0.3976], ["N", 0.8333, 0.6667, 0.3976], ["N", 0.8333, 0.1667, 0.3976], ["Ga", 0.0, 0.5, 0.358], ["Ga", 0.1667, 0.8333, 0.358], ["Ga", 0.0, 0.0, 0.358], ["Ga", 0.1667, 0.3333, 0.358], ["Ga", 0.3333, 0.6667, 0.358], ["Ga", 0.3333, 0.1667, 0.358], ["Ga", 0.5, 0.5, 0.358], ["Ga", 0.6667, 0.8333, 0.358], ["Ga", 0.5, 0.0, 0.358], ["Ga", 0.6667, 0.3333, 0.358], ["Ga", 0.8333, 0.6667, 0.358], ["Ga", 0.8333, 0.1667, 0.358], ["N", 0.1667, 0.6667, 0.345], ["N", 0.3333, 1.0, 0.345], ["N", 0.1667, 0.1667, 0.345], ["N", 0.3333, 0.5, 0.345], ["N", 0.5, 0.8333, 0.345], ["N", 0.5, 0.3333, 0.345], ["N", 0.6667, 0.6667, 0.345], ["N", 0.8333, 1.0, 0.345], ["N", 0.6667, 0.1667, 0.345], ["N", 0.8333, 0.5, 0.345], ["N", 0.0, 0.8333, 0.345], ["N", 1.0, 0.3333, 0.345], ["H", 0.3333, 1.0, 0.3243], ["H", 0.1667, 0.1667, 0.3243], ["H", 0.3333, 0.5, 0.3243], ["H", 0.5, 0.8333, 0.3243], ["H", 0.6667, 0.6667, 0.3243], ["H", 0.6667, 0.1667, 0.3243], ["H", 0.8333, 0.5, 0.3243], ["H", 0.0, 0.8333, 0.3243], ["H", 1.0, 0.3333, 0.3243], ["Ga", 0.9913, 0.4974, 0.0009], ["Ga", 0.1693, 0.8323, 0.0084], ["Ga", 0.985, 0.9776, 0.999], ["Ga", 0.1606, 0.3228, 0.0016], ["Ga", 0.334, 0.6634, 0.9994], ["Ga", 0.3258, 0.158, 0.9994], ["Ga", 0.4985, 0.5, 0.0016], ["Ga", 0.6658, 0.8349, 0.9974], ["Ga", 0.5003, 0.998, 0.0012], ["Ga", 0.6545, 0.3318, 0.9961], ["Ga", 0.8382, 0.6896, 0.998], ["Ga", 0.8317, 0.1693, 0.0009], ["N", 0.1652, 0.6618, 0.0128], ["N", 0.3353, 0.9985, 0.0146], ["N", 0.1553, 0.152, 0.0119], ["N", 0.328, 0.495, 0.0132], ["N", 0.4962, 0.8288, 0.0129], ["N", 0.4909, 0.3274, 0.0128], ["N", 0.6658, 0.6711, 0.0127], ["N", 0.8304, 0.0004, 0.0126], ["N", 0.6643, 0.1719, 0.0126], ["N", 0.8248, 0.5056, 0.0094], ["N", 0.0056, 0.8303, 0.0167], ["N", 0.9977, 0.3342, 0.0138], ["Ga", 0.1669, 0.6642, 0.0533], ["Ga", 0.3355, 0.0019, 0.0539], ["Ga", 0.1649, 0.1637, 0.052], ["Ga", 0.333, 0.4995, 0.0527], ["Ga", 0.5002, 0.8324, 0.0523], ["Ga", 0.4995, 0.3324, 0.0522], ["Ga", 0.6671, 0.6683, 0.0522], ["Ga", 0.8326, 0.9997, 0.0521], ["Ga", 0.6668, 0.1685, 0.0522], ["Ga", 0.8307, 0.5009, 0.051], ["Ga", 0.999, 0.8331, 0.0548], ["Ga", 0.9995, 0.3329, 0.053], ["N", 0.0, 0.5, 0.0656], ["N", 0.1667, 0.8333, 0.0656], ["N", 0.0, 0.0, 0.0656], ["N", 0.1667, 0.3333, 0.0656], ["N", 0.3333, 0.6667, 0.0656], ["N", 0.3333, 0.1667, 0.0656], ["N", 0.5, 0.5, 0.0656], ["N", 0.6667, 0.8333, 0.0656], ["N", 0.5, 0.0, 0.0656], ["N", 0.6667, 0.3333, 0.0656], ["N", 0.8333, 0.6667, 0.0656], ["N", 0.8333, 0.1667, 0.0656], ["Ga", 0.0, 0.5, 0.1052], ["Ga", 0.1667, 0.8333, 0.1052], ["Ga", 0.0, 0.0, 0.1052], ["Ga", 0.1667, 0.3333, 0.1052], ["Ga", 0.3333, 0.6667, 0.1052], ["Ga", 0.3333, 0.1667, 0.1052], ["Ga", 0.5, 0.5, 0.1052], ["Ga", 0.6667, 0.8333, 0.1052], ["Ga", 0.5, 0.0, 0.1052], ["Ga", 0.6667, 0.3333, 0.1052], ["Ga", 0.8333, 0.6667, 0.1052], ["Ga", 0.8333, 0.1667, 0.1052], ["N", 0.1667, 0.6667, 0.1182], ["N", 0.3333, 1.0, 0.1182], ["N", 0.1667, 0.1667, 0.1182], ["N", 0.3333, 0.5, 0.1182], ["N", 0.5, 0.8333, 0.1182], ["N", 0.5, 0.3333, 0.1182], ["N", 0.6667, 0.6667, 0.1182], ["N", 0.8333, 1.0, 0.1182], ["N", 0.6667, 0.1667, 0.1182], ["N", 0.8333, 0.5, 0.1182], ["N", 0.0, 0.8333, 0.1182], ["N", 1.0, 0.3333, 0.1182], ["Ga", 0.1667, 0.6667, 0.1579], ["Ga", 0.3333, 1.0, 0.1579], ["Ga", 0.1667, 0.1667, 0.1579], ["Ga", 0.3333, 0.5, 0.1579], ["Ga", 0.5, 0.8333, 0.1579], ["Ga", 0.5, 0.3333, 0.1579], ["Ga", 0.6667, 0.6667, 0.1579], ["Ga", 0.8333, 1.0, 0.1579], ["Ga", 0.6667, 0.1667, 0.1579], ["Ga", 0.8333, 0.5, 0.1579], ["Ga", 0.0, 0.8333, 0.1579], ["Ga", 1.0, 0.3333, 0.1579], ["N", 0.0, 0.5, 0.1708], ["N", 0.1667, 0.8333, 0.1708], ["N", 0.0, 0.0, 0.1708], ["N", 0.1667, 0.3333, 0.1708], ["N", 0.3333, 0.6667, 0.1708], ["N", 0.3333, 0.1667, 0.1708], ["N", 0.5, 0.5, 0.1708], ["N", 0.6667, 0.8333, 0.1708], ["N", 0.5, 0.0, 0.1708], ["N", 0.6667, 0.3333, 0.1708], ["N", 0.8333, 0.6667, 0.1708], ["N", 0.8333, 0.1667, 0.1708], ["Ga", 0.0, 0.5, 0.2105], ["Ga", 0.1667, 0.8333, 0.2105], ["Ga", 0.0, 0.0, 0.2105], ["Ga", 0.1667, 0.3333, 0.2105], ["Ga", 0.3333, 0.6667, 0.2105], ["Ga", 0.3333, 0.1667, 0.2105], ["Ga", 0.5, 0.5, 0.2105], ["Ga", 0.6667, 0.8333, 0.2105], ["Ga", 0.5, 0.0, 0.2105], ["Ga", 0.6667, 0.3333, 0.2105], ["Ga", 0.8333, 0.6667, 0.2105], ["Ga", 0.8333, 0.1667, 0.2105], ["N", 0.1667, 0.6667, 0.2234], ["N", 0.3333, 1.0, 0.2234], ["N", 0.1667, 0.1667, 0.2234], ["N", 0.3333, 0.5, 0.2234], ["N", 0.5, 0.8333, 0.2234], ["N", 0.5, 0.3333, 0.2234], ["N", 0.6667, 0.6667, 0.2234], ["N", 0.8333, 1.0, 0.2234], ["N", 0.6667, 0.1667, 0.2234], ["N", 0.8333, 0.5, 0.2234], ["N", 0.0, 0.8333, 0.2234], ["N", 1.0, 0.3333, 0.2234], ["H", 0.3333, 1.0, 0.2441], ["H", 0.1667, 0.1667, 0.2441], ["H", 0.3333, 0.5, 0.2441], ["H", 0.5, 0.8333, 0.2441], ["H", 0.6667, 0.6667, 0.2441], ["H", 0.6667, 0.1667, 0.2441], ["H", 0.8333, 0.5, 0.2441], ["H", 0.0, 0.8333, 0.2441], ["H", 1.0, 0.3333, 0.2441], ["O", 0.1553, 0.8989, 0.7051], ["Ba", 0.0706, 0.1084, 0.8308], ["Ba", 0.3689, 0.7147, 0.9], ["O", 0.4368, 0.234, 0.9155], ["O", 0.815, 0.1257, 0.8439], ["O", 0.1432, 0.8206, 0.6041], ["O", 0.1066, 0.4689, 0.7613], ["O", 0.7019, 0.2686, 0.8056], ["Ta", 0.2638, 0.034, 0.6797], ["Ta", 0.6968, 0.0355, 0.9418], ["O", 0.7008, 0.9297, 0.8062], ["O", 0.5194, 0.516, 0.9653], ["O", 0.8412, 0.3404, 0.5926], ["O", 0.1959, 0.7, 0.8654], ["Ta", 0.295, 0.9445, 0.7901], ["Ta", 0.151, 0.4714, 0.9492], ["O", 0.5713, 0.7153, 0.8338], ["Ba", 0.4267, 0.8188, 0.6351], ["O", 0.4352, 0.3277, 0.8612], ["O", 0.0122, 0.99, 0.6075], ["O", 0.6471, 0.81, 0.6074], ["Ba", 0.2682, 0.6008, 0.8225], ["O", 0.2462, 0.2838, 0.7459], ["O", 0.9846, 0.5609, 0.7282], ["Ba", 0.8376, 0.0929, 0.6858], ["O", 0.604, 0.1122, 0.9196], ["O", 0.5001, 0.0039, 0.9643], ["O", 0.2596, 0.0906, 0.7958], ["O", 0.841, 0.6837, 0.6037], ["O", 0.1486, 0.3149, 0.9641], ["Ba", 0.4632, 0.3399, 0.7796], ["O", 0.6441, 0.8709, 0.962], ["Ta", 0.6588, 0.6715, 0.6271], ["O", 0.6085, 0.3222, 0.9589], ["O", 0.5545, 0.8191, 0.7167], ["O", 0.8943, 0.8378, 0.972], ["O", 0.3781, 0.44, 0.9179], ["Ba", 0.6951, 0.5742, 0.8561], ["O", 0.1453, 0.2893, 0.6056], ["O", 0.3942, 0.9966, 0.6668], ["O", 0.0023, 0.4887, 0.9633], ["O", 0.7605, 0.3595, 0.8634], ["Ba", 0.5415, 0.2452, 0.6313], ["Ba", 0.9828, 0.9461, 0.9083], ["O", 0.8162, 0.8798, 0.8622], ["Ba", 0.0558, 0.4357, 0.6349], ["O", 0.6178, 0.5811, 0.7193], ["Ba", 0.7185, 0.102, 0.7656], ["Ta", 0.132, 0.315, 0.7693], ["O", 0.0171, 0.6619, 0.6487], ["O", 0.9388, 0.6882, 0.8881], ["O", 0.2376, 0.3603, 0.8008], ["Ta", 0.8189, 0.2947, 0.8344], ["Ta", 0.3139, 0.3569, 0.8824], ["O", 0.562, 0.5001, 0.6067], ["Ba", 0.3826, 0.4279, 0.6934], ["Ba", 0.0586, 0.9901, 0.746], ["O", 0.8473, 0.8751, 0.7091], ["Ta", 0.5779, 0.238, 0.712], ["O", 0.6463, 0.3322, 0.744], ["Ba", 0.9135, 0.5542, 0.7811], ["Ba", 0.424, 0.0732, 0.8657], ["O", 0.3092, 0.1044, 0.9639], ["Ta", 0.4252, 0.0821, 0.9375], ["Ta", 0.5262, 0.4153, 0.9354], ["O", 0.1117, 0.9617, 0.6515], ["O", 0.4553, 0.6613, 0.7787], ["O", 0.7479, 0.8191, 0.7628], ["O", 0.5307, 0.6309, 0.6539], ["O", 0.1456, 0.9492, 0.8612], ["O", 0.3095, 0.9358, 0.9163], ["O", 0.2175, 0.5268, 0.7048], ["O", 0.9343, 0.3733, 0.6843], ["O", 0.6383, 0.355, 0.6821], ["Ta", 0.6223, 0.7285, 0.7951], ["O", 0.3122, 0.1714, 0.6064], ["O", 0.44, 0.9963, 0.7657], ["Ta", 0.0653, 0.7549, 0.8596], ["O", 0.0482, 0.195, 0.6536], ["O", 0.2995, 0.2087, 0.6595], ["O", 0.5247, 0.0348, 0.6062], ["O", 0.6659, 0.5853, 0.7982], ["Ta", 0.6884, 0.9173, 0.8463], ["Ta", 0.033, 0.4289, 0.7167], ["O", 0.272, 0.6184, 0.6066], ["O", 0.307, 0.6368, 0.9616], ["O", 0.5517, 0.9123, 0.8682], ["O", 0.8034, 0.0193, 0.9161], ["O", 0.3122, 0.5038, 0.8661], ["O", 0.6403, 0.1132, 0.7116], ["O", 0.9541, 0.6808, 0.829], ["O", 0.9853, 0.1412, 0.7802], ["O", 0.821, 0.7508, 0.65], ["O", 0.9688, 0.2421, 0.7299], ["Ba", 0.8447, 0.4247, 0.9133], ["O", 0.8232, 0.1822, 0.9636], ["Ta", 0.002, 0.7923, 0.6286], ["Ta", 0.1501, 0.1505, 0.6291], ["Ta", 0.6797, 0.766, 0.7267], ["O", 0.3338, 0.8858, 0.8219], ["O", 0.3782, 0.1637, 0.7098], ["O", 0.6736, 0.5257, 0.9145], ["O", 0.9905, 0.4244, 0.8217], ["Ba", 0.3008, 0.775, 0.7298], ["Ba", 0.855, 0.61, 0.6912], ["O", 0.1408, 0.8069, 0.7712], ["O", 0.1407, 0.1983, 0.8815], ["O", 0.1195, 0.4743, 0.9136]]}, "structure_after_r2scan": {"lattice_angstrom": [[9.567, 5.524, 0.0], [-9.567, 5.524, 0.0], [0.0, 0.0, 49.359]], "sites_fractional": [["Ga", 0.9872, 0.4879, 0.5665], ["Ga", 0.1629, 0.8302, 0.5676], ["Ga", 0.0004, 0.0017, 0.5694], ["Ga", 0.1711, 0.3297, 0.5689], ["Ga", 0.3212, 0.6553, 0.571], ["Ga", 0.33, 0.1626, 0.569], ["Ga", 0.5077, 0.4978, 0.5698], ["Ga", 0.6613, 0.8349, 0.5684], ["Ga", 0.499, 0.0023, 0.5704], ["Ga", 0.6847, 0.3341, 0.5658], ["Ga", 0.8342, 0.6726, 0.5664], ["Ga", 0.835, 0.1847, 0.568], ["N", 0.1575, 0.6593, 0.5557], ["N", 0.3311, 0.9974, 0.5559], ["N", 0.1662, 0.1638, 0.5548], ["N", 0.339, 0.4965, 0.5569], ["N", 0.4911, 0.8291, 0.557], ["N", 0.5071, 0.3296, 0.5572], ["N", 0.6655, 0.6701, 0.5552], ["N", 0.832, 0.0073, 0.5583], ["N", 0.6638, 0.1615, 0.5535], ["N", 0.834, 0.508, 0.5534], ["N", 0.9996, 0.8379, 0.5545], ["N", 0.0091, 0.3344, 0.5543], ["Ga", 0.166, 0.6659, 0.5162], ["Ga", 0.3335, 0.0, 0.5164], ["Ga", 0.1664, 0.1662, 0.5159], ["Ga", 0.3342, 0.4999, 0.5169], ["Ga", 0.4978, 0.8327, 0.517], ["Ga", 0.5004, 0.3327, 0.5166], ["Ga", 0.6659, 0.6669, 0.5159], ["Ga", 0.8335, 0.0012, 0.5169], ["Ga", 0.6656, 0.1648, 0.5149], ["Ga", 0.8338, 0.5016, 0.5145], ["Ga", 0.0006, 0.8346, 0.5156], ["Ga", 0.0018, 0.3333, 0.5152], ["N", 0.0, 0.5, 0.5029], ["N", 0.1667, 0.8333, 0.5029], ["N", 0.0, 0.0, 0.5029], ["N", 0.1667, 0.3333, 0.5029], ["N", 0.3333, 0.6667, 0.5029], ["N", 0.3333, 0.1667, 0.5029], ["N", 0.5, 0.5, 0.5029], ["N", 0.6667, 0.8333, 0.5029], ["N", 0.5, 0.0, 0.5029], ["N", 0.6667, 0.3333, 0.5029], ["N", 0.8333, 0.6667, 0.5029], ["N", 0.8333, 0.1667, 0.5029], ["Ga", 0.0, 0.5, 0.4632], ["Ga", 0.1667, 0.8333, 0.4632], ["Ga", 0.0, 0.0, 0.4632], ["Ga", 0.1667, 0.3333, 0.4632], ["Ga", 0.3333, 0.6667, 0.4632], ["Ga", 0.3333, 0.1667, 0.4632], ["Ga", 0.5, 0.5, 0.4632], ["Ga", 0.6667, 0.8333, 0.4632], ["Ga", 0.5, 0.0, 0.4632], ["Ga", 0.6667, 0.3333, 0.4632], ["Ga", 0.8333, 0.6667, 0.4632], ["Ga", 0.8333, 0.1667, 0.4632], ["N", 0.1667, 0.6667, 0.4502], ["N", 0.3333, 1.0, 0.4502], ["N", 0.1667, 0.1667, 0.4502], ["N", 0.3333, 0.5, 0.4502], ["N", 0.5, 0.8333, 0.4502], ["N", 0.5, 0.3333, 0.4502], ["N", 0.6667, 0.6667, 0.4502], ["N", 0.8333, 1.0, 0.4502], ["N", 0.6667, 0.1667, 0.4502], ["N", 0.8333, 0.5, 0.4502], ["N", 0.0, 0.8333, 0.4502], ["N", 1.0, 0.3333, 0.4502], ["Ga", 0.1667, 0.6667, 0.4106], ["Ga", 0.3333, 1.0, 0.4106], ["Ga", 0.1667, 0.1667, 0.4106], ["Ga", 0.3333, 0.5, 0.4106], ["Ga", 0.5, 0.8333, 0.4106], ["Ga", 0.5, 0.3333, 0.4106], ["Ga", 0.6667, 0.6667, 0.4106], ["Ga", 0.8333, 1.0, 0.4106], ["Ga", 0.6667, 0.1667, 0.4106], ["Ga", 0.8333, 0.5, 0.4106], ["Ga", 0.0, 0.8333, 0.4106], ["Ga", 1.0, 0.3333, 0.4106], ["N", 0.0, 0.5, 0.3976], ["N", 0.1667, 0.8333, 0.3976], ["N", 0.0, 0.0, 0.3976], ["N", 0.1667, 0.3333, 0.3976], ["N", 0.3333, 0.6667, 0.3976], ["N", 0.3333, 0.1667, 0.3976], ["N", 0.5, 0.5, 0.3976], ["N", 0.6667, 0.8333, 0.3976], ["N", 0.5, 0.0, 0.3976], ["N", 0.6667, 0.3333, 0.3976], ["N", 0.8333, 0.6667, 0.3976], ["N", 0.8333, 0.1667, 0.3976], ["Ga", 0.0, 0.5, 0.358], ["Ga", 0.1667, 0.8333, 0.358], ["Ga", 0.0, 0.0, 0.358], ["Ga", 0.1667, 0.3333, 0.358], ["Ga", 0.3333, 0.6667, 0.358], ["Ga", 0.3333, 0.1667, 0.358], ["Ga", 0.5, 0.5, 0.358], ["Ga", 0.6667, 0.8333, 0.358], ["Ga", 0.5, 0.0, 0.358], ["Ga", 0.6667, 0.3333, 0.358], ["Ga", 0.8333, 0.6667, 0.358], ["Ga", 0.8333, 0.1667, 0.358], ["N", 0.1667, 0.6667, 0.345], ["N", 0.3333, 1.0, 0.345], ["N", 0.1667, 0.1667, 0.345], ["N", 0.3333, 0.5, 0.345], ["N", 0.5, 0.8333, 0.345], ["N", 0.5, 0.3333, 0.345], ["N", 0.6667, 0.6667, 0.345], ["N", 0.8333, 1.0, 0.345], ["N", 0.6667, 0.1667, 0.345], ["N", 0.8333, 0.5, 0.345], ["N", 0.0, 0.8333, 0.345], ["N", 1.0, 0.3333, 0.345], ["H", 0.3333, 1.0, 0.3243], ["H", 0.1667, 0.1667, 0.3243], ["H", 0.3333, 0.5, 0.3243], ["H", 0.5, 0.8333, 0.3243], ["H", 0.6667, 0.6667, 0.3243], ["H", 0.6667, 0.1667, 0.3243], ["H", 0.8333, 0.5, 0.3243], ["H", 0.0, 0.8333, 0.3243], ["H", 1.0, 0.3333, 0.3243], ["Ga", 0.9943, 0.4992, 0.0006], ["Ga", 0.1713, 0.8341, 0.0079], ["Ga", 0.9877, 0.9793, 0.9988], ["Ga", 0.1651, 0.3263, 0.0011], ["Ga", 0.3378, 0.6673, 0.9998], ["Ga", 0.3299, 0.1607, 0.9986], ["Ga", 0.5025, 0.5028, 0.0012], ["Ga", 0.6686, 0.8369, 0.9972], ["Ga", 0.504, 0.001, 0.0005], ["Ga", 0.6588, 0.3346, 0.9962], ["Ga", 0.8413, 0.6914, 0.9979], ["Ga", 0.8356, 0.1708, 0.0009], ["N", 0.1675, 0.6638, 0.0129], ["N", 0.3383, 0.0007, 0.014], ["N", 0.1592, 0.1549, 0.0113], ["N", 0.3323, 0.4982, 0.0131], ["N", 0.5, 0.8326, 0.0128], ["N", 0.4943, 0.3299, 0.0125], ["N", 0.6691, 0.6735, 0.0128], ["N", 0.8333, 0.0018, 0.0126], ["N", 0.6683, 0.174, 0.0124], ["N", 0.8284, 0.5074, 0.0096], ["N", 0.0082, 0.8325, 0.0167], ["N", 0.0015, 0.3363, 0.0136], ["Ga", 0.167, 0.6646, 0.0532], ["Ga", 0.336, 0.0022, 0.0535], ["Ga", 0.1652, 0.1639, 0.0517], ["Ga", 0.3335, 0.4998, 0.0525], ["Ga", 0.5008, 0.8332, 0.0522], ["Ga", 0.4997, 0.3327, 0.0519], ["Ga", 0.6675, 0.6687, 0.0521], ["Ga", 0.8328, 0.9997, 0.052], ["Ga", 0.6672, 0.1687, 0.052], ["Ga", 0.8311, 0.5013, 0.051], ["Ga", 0.9992, 0.8332, 0.0547], ["Ga", 1.0, 0.3331, 0.0528], ["N", 0.0, 0.5, 0.0656], ["N", 0.1667, 0.8333, 0.0656], ["N", 0.0, 0.0, 0.0656], ["N", 0.1667, 0.3333, 0.0656], ["N", 0.3333, 0.6667, 0.0656], ["N", 0.3333, 0.1667, 0.0656], ["N", 0.5, 0.5, 0.0656], ["N", 0.6667, 0.8333, 0.0656], ["N", 0.5, 0.0, 0.0656], ["N", 0.6667, 0.3333, 0.0656], ["N", 0.8333, 0.6667, 0.0656], ["N", 0.8333, 0.1667, 0.0656], ["Ga", 0.0, 0.5, 0.1052], ["Ga", 0.1667, 0.8333, 0.1052], ["Ga", 0.0, 0.0, 0.1052], ["Ga", 0.1667, 0.3333, 0.1052], ["Ga", 0.3333, 0.6667, 0.1052], ["Ga", 0.3333, 0.1667, 0.1052], ["Ga", 0.5, 0.5, 0.1052], ["Ga", 0.6667, 0.8333, 0.1052], ["Ga", 0.5, 0.0, 0.1052], ["Ga", 0.6667, 0.3333, 0.1052], ["Ga", 0.8333, 0.6667, 0.1052], ["Ga", 0.8333, 0.1667, 0.1052], ["N", 0.1667, 0.6667, 0.1182], ["N", 0.3333, 1.0, 0.1182], ["N", 0.1667, 0.1667, 0.1182], ["N", 0.3333, 0.5, 0.1182], ["N", 0.5, 0.8333, 0.1182], ["N", 0.5, 0.3333, 0.1182], ["N", 0.6667, 0.6667, 0.1182], ["N", 0.8333, 1.0, 0.1182], ["N", 0.6667, 0.1667, 0.1182], ["N", 0.8333, 0.5, 0.1182], ["N", 0.0, 0.8333, 0.1182], ["N", 1.0, 0.3333, 0.1182], ["Ga", 0.1667, 0.6667, 0.1579], ["Ga", 0.3333, 1.0, 0.1579], ["Ga", 0.1667, 0.1667, 0.1579], ["Ga", 0.3333, 0.5, 0.1579], ["Ga", 0.5, 0.8333, 0.1579], ["Ga", 0.5, 0.3333, 0.1579], ["Ga", 0.6667, 0.6667, 0.1579], ["Ga", 0.8333, 1.0, 0.1579], ["Ga", 0.6667, 0.1667, 0.1579], ["Ga", 0.8333, 0.5, 0.1579], ["Ga", 0.0, 0.8333, 0.1579], ["Ga", 1.0, 0.3333, 0.1579], ["N", 0.0, 0.5, 0.1708], ["N", 0.1667, 0.8333, 0.1708], ["N", 0.0, 0.0, 0.1708], ["N", 0.1667, 0.3333, 0.1708], ["N", 0.3333, 0.6667, 0.1708], ["N", 0.3333, 0.1667, 0.1708], ["N", 0.5, 0.5, 0.1708], ["N", 0.6667, 0.8333, 0.1708], ["N", 0.5, 0.0, 0.1708], ["N", 0.6667, 0.3333, 0.1708], ["N", 0.8333, 0.6667, 0.1708], ["N", 0.8333, 0.1667, 0.1708], ["Ga", 0.0, 0.5, 0.2105], ["Ga", 0.1667, 0.8333, 0.2105], ["Ga", 0.0, 0.0, 0.2105], ["Ga", 0.1667, 0.3333, 0.2105], ["Ga", 0.3333, 0.6667, 0.2105], ["Ga", 0.3333, 0.1667, 0.2105], ["Ga", 0.5, 0.5, 0.2105], ["Ga", 0.6667, 0.8333, 0.2105], ["Ga", 0.5, 0.0, 0.2105], ["Ga", 0.6667, 0.3333, 0.2105], ["Ga", 0.8333, 0.6667, 0.2105], ["Ga", 0.8333, 0.1667, 0.2105], ["N", 0.1667, 0.6667, 0.2234], ["N", 0.3333, 1.0, 0.2234], ["N", 0.1667, 0.1667, 0.2234], ["N", 0.3333, 0.5, 0.2234], ["N", 0.5, 0.8333, 0.2234], ["N", 0.5, 0.3333, 0.2234], ["N", 0.6667, 0.6667, 0.2234], ["N", 0.8333, 1.0, 0.2234], ["N", 0.6667, 0.1667, 0.2234], ["N", 0.8333, 0.5, 0.2234], ["N", 0.0, 0.8333, 0.2234], ["N", 1.0, 0.3333, 0.2234], ["H", 0.3333, 1.0, 0.2441], ["H", 0.1667, 0.1667, 0.2441], ["H", 0.3333, 0.5, 0.2441], ["H", 0.5, 0.8333, 0.2441], ["H", 0.6667, 0.6667, 0.2441], ["H", 0.6667, 0.1667, 0.2441], ["H", 0.8333, 0.5, 0.2441], ["H", 0.0, 0.8333, 0.2441], ["H", 1.0, 0.3333, 0.2441], ["O", 0.1312, 0.9173, 0.706], ["Ba", 0.0992, 0.1368, 0.8295], ["Ba", 0.3888, 0.7169, 0.8984], ["O", 0.4573, 0.253, 0.9148], ["O", 0.8373, 0.1267, 0.8416], ["O", 0.1367, 0.817, 0.6042], ["O", 0.1258, 0.4926, 0.7577], ["O", 0.7346, 0.2755, 0.8028], ["Ta", 0.2569, 0.0331, 0.6805], ["Ta", 0.7083, 0.0395, 0.9416], ["O", 0.7369, 0.92, 0.805], ["O", 0.5308, 0.5243, 0.9651], ["O", 0.8393, 0.3405, 0.5926], ["O", 0.2344, 0.7279, 0.8622], ["Ta", 0.3171, 0.965, 0.7872], ["Ta", 0.1616, 0.4839, 0.9494], ["O", 0.5929, 0.7111, 0.8338], ["Ba", 0.4228, 0.8203, 0.6352], ["O", 0.4516, 0.3301, 0.859], ["O", 0.0101, 0.9939, 0.6073], ["O", 0.6433, 0.8124, 0.6064], ["Ba", 0.2963, 0.6167, 0.8204], ["O", 0.2451, 0.2921, 0.7422], ["O", 0.9904, 0.5811, 0.7255], ["Ba", 0.8505, 0.0949, 0.6883], ["O", 0.6247, 0.1277, 0.9196], ["O", 0.5126, 0.0132, 0.9636], ["O", 0.2681, 0.1008, 0.7943], ["O", 0.8368, 0.684, 0.6037], ["O", 0.1641, 0.3286, 0.9636], ["Ba", 0.4683, 0.3526, 0.7756], ["O", 0.6507, 0.873, 0.9617], ["Ta", 0.6556, 0.6761, 0.6266], ["O", 0.62, 0.3285, 0.959], ["O", 0.5652, 0.848, 0.7329], ["O", 0.8998, 0.8393, 0.9717], ["O", 0.4179, 0.47, 0.9145], ["Ba", 0.719, 0.571, 0.858], ["O", 0.1439, 0.2917, 0.6055], ["O", 0.3605, 0.9524, 0.6725], ["O", 0.0085, 0.4945, 0.963], ["O", 0.7824, 0.36, 0.8613], ["Ba", 0.5424, 0.2566, 0.6306], ["Ba", 0.0018, 0.9539, 0.9067], ["O", 0.8378, 0.8821, 0.8624], ["Ba", 0.0584, 0.4421, 0.637], ["O", 0.593, 0.5878, 0.7182], ["Ba", 0.7177, 0.1022, 0.7634], ["Ta", 0.1357, 0.3281, 0.7658], ["O", 0.005, 0.662, 0.6499], ["O", 0.9671, 0.6949, 0.887], ["O", 0.2535, 0.379, 0.7959], ["Ta", 0.8453, 0.2986, 0.8323], ["Ta", 0.3368, 0.3623, 0.8815], ["O", 0.5589, 0.5025, 0.6065], ["Ba", 0.3699, 0.4245, 0.6918], ["Ba", 0.0504, 0.9848, 0.7499], ["O", 0.8226, 0.8723, 0.7153], ["Ta", 0.5878, 0.2516, 0.7097], ["O", 0.6615, 0.3523, 0.7408], ["Ba", 0.928, 0.5624, 0.7801], ["Ba", 0.4445, 0.0735, 0.8634], ["O", 0.3221, 0.1139, 0.9629], ["Ta", 0.4438, 0.0979, 0.9366], ["Ta", 0.5499, 0.4323, 0.935], ["O", 0.1109, 0.9646, 0.6507], ["O", 0.5221, 0.6491, 0.7729], ["O", 0.7981, 0.7853, 0.7661], ["O", 0.5255, 0.6395, 0.6527], ["O", 0.1654, 0.9595, 0.8584], ["O", 0.3322, 0.9546, 0.9145], ["O", 0.2148, 0.542, 0.6993], ["O", 0.93, 0.3729, 0.684], ["O", 0.6378, 0.3701, 0.68], ["Ta", 0.6667, 0.7161, 0.7972], ["O", 0.3114, 0.1739, 0.6057], ["O", 0.4501, 0.0332, 0.7601], ["Ta", 0.0902, 0.7666, 0.858], ["O", 0.0613, 0.2048, 0.6548], ["O", 0.3059, 0.2062, 0.658], ["O", 0.5208, 0.0386, 0.6063], ["O", 0.6923, 0.5644, 0.8033], ["Ta", 0.7131, 0.9182, 0.845], ["Ta", 0.0368, 0.4467, 0.715], ["O", 0.2712, 0.6214, 0.6062], ["O", 0.3153, 0.6492, 0.9619], ["O", 0.5724, 0.9133, 0.8659], ["O", 0.8138, 0.0221, 0.9161], ["O", 0.3185, 0.4968, 0.8637], ["O", 0.6482, 0.1255, 0.7069], ["O", 0.9811, 0.6896, 0.8277], ["O", 0.9935, 0.157, 0.7794], ["O", 0.8187, 0.7644, 0.6493], ["O", 0.9742, 0.2622, 0.7305], ["Ba", 0.8595, 0.4206, 0.912], ["O", 0.8384, 0.1833, 0.9635], ["Ta", 0.9969, 0.7929, 0.629], ["Ta", 0.1515, 0.153, 0.6288], ["Ta", 0.6639, 0.7558, 0.7359], ["O", 0.3833, 0.9141, 0.8166], ["O", 0.3872, 0.1692, 0.7078], ["O", 0.7066, 0.5396, 0.9159], ["O", 0.0197, 0.4289, 0.821], ["Ba", 0.3027, 0.7979, 0.7249], ["Ba", 0.8424, 0.633, 0.6934], ["O", 0.1642, 0.8171, 0.77], ["O", 0.164, 0.2037, 0.8826], ["O", 0.138, 0.4883, 0.9135]]}, "definitions": "The barrier for holes is the channel's valence edge less the insulator's, and that for electrons is the insulator's conduction edge less the channel's. By our own rule, the glass's valence edge passes over one filled level for every 20 anions, which in oxides usually puts it 0.2 to 0.7 eV under the highest, and with nitrogen can put it further. Its conduction edge passes over up to as many empty levels that are spread over fewer than ten atoms.", "run_times": ["r²SCAN and HSE06 on the channel's crystal (4 atoms): 11 s on 16 vCPUs (Intel Xeon).", "melt, quench and vibrations of the glass with PET-MAD, 6 runs (99 atoms): 1,516 to 2,154 s each on 4 vCPUs (AMD EPYC).", "r²SCAN relaxation of the glass in the DFT code, 6 runs (99 atoms): 281 to 821 s each on 16 vCPUs (AMD EPYC, Intel Xeon).", "levels of the glass in the DFT code, once with HSE06 and twice with dielectric-dependent PBE0, 6 runs (99 atoms): 267 to 786 s each on 16 vCPUs (AMD EPYC, Intel Xeon).", "melt and quench of the insulator on the channel with PET-MAD, 10 runs (276 atoms): 666 to 1,344 s each on 16 vCPUs (AMD EPYC, Intel Xeon).", "r²SCAN relaxation of the stack in the DFT code, 10 runs (366 atoms): 600 to 1,036 s each on 16 vCPUs (AMD EPYC, Intel Xeon)."]}